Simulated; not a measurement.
{"formula": "BiCoSeO6", "space_group": "P-31c", "property": "surface energy and band edges", "of": {"face": "(1 0 -1 0)", "termination": "Co (out of CoSe), with half a plane of O at 0.21 Å, half a plane of O at 1.26 Å, Se (out of CoSe) at 1.41 Å and Bi2O4 at 2.83 Å beneath it as cut"}, "method": {"name": "r²SCAN+U (U = 2.3 eV on Co) on a slab, with HSE06 for the band edges that are marked so", "program": "dft", "known_error": "In our tests on ten faces, ionisation energies were on average 0.4 eV off in HSE06 and 0.8 in r²SCAN, and up to 1.1 and 1.7 too low (MgO), and seven faces' affinities 0.3 and 0.4 eV off on average, and up to 0.9 and 1.2; the surface energy is untested. No slab in those tests had a U."}, "notes": ["The slab has no spin, so any moment that Co would take up at the face is left out.", "The band edges are the crystal's own, and leave out the face's states in the gap.", "The cut isn't flat, but goes round some atoms.", "The cut breaks 8.1 Bi–O (2.36 Å) and 8.1 Co–O (1.89 Å) bonds per nm², for the two new faces together.", "With a U, the d or f electrons at a face may have several states, and no other was sought.", "The slab is bare and stoichiometric. A learned potential (PET-OMat) chose its cut and starting positions, from which r²SCAN+U relaxed it, with its middle held. A reconstruction may have been missed.", "The remaining notes are on the crystal's structure and ground state.", "In a compound of low-spin Fe, Co or Ni without moments, the gap in r²SCAN+U can be too wide as well as too narrow.", "With spin–orbit coupling a gap in r²SCAN+U is usually too narrow, so it needn't be nearer the real one than the gap without."], "caution": "Some of these results are doubtful; see the notes after them.", "values": {"surface_energy_J_per_m2": 1.16, "ionisation_energy_eV": 6.66, "electron_affinity_eV": 4.46, "ionisation_energy_hse06_eV": 7.09, "electron_affinity_hse06_eV": 4.05, "gap_at_face_eV": 1.83, "empty_surface_states_below_conduction_bottom_eV": 0.38, "tensile_surface_stress_averaged_over_directions_N_per_m": 0.9, "outer_atoms_move_out_from_slab_middle_A": {"Co": -0.26}}, "structure": {"cell": {"a": 4.902, "c": 10.017}, "sites": [["Bi", "2b", 0, 0, 0], ["Co", "2c", "1/3", "2/3", 0.25], ["Se", "2d", "2/3", "1/3", 0.25], ["O", "12i", 0.0131, 0.3821, 0.6477]], "relaxed_in": "r²SCAN+U (U = 2.3 eV on Co)", "starting_structure": "a guess, made by putting other elements into another crystal's structure, and relaxing or resizing it with learned potentials", "slab": {"atoms": 90, "thickness_A": 21.2, "surface_cell": {"a": 4.9, "b": 10.02, "gamma": 90.0}}}, "ground_state": {"method": "r²SCAN+U", "program": "dft", "energy_above_hull_meV_per_atom": 38, "magnetic_order": "none"}, "notes_on_the_results": {"notes": ["The band edges in HSE06 rest on its gap for the crystal, of 3.05 eV. If this gap lies between the filled and the empty d levels of Co, HSE06 may overstate it, since in pyrite it sets such levels over 1 eV farther apart than GW does (Zhang and Jiang, 2021, Front. Chem. 9, 747972).", "The surface stress isn't converged with thickness: a thinner slab gives 1.2 N/m.", "The values leave out spin–orbit coupling, which takes the crystal's gap from 2.20 to 2.01 eV, and can move both band edges.", "Another cut of this face gives 0.99 J/m²."]}, "run_times": {"this_property": ["The learned potential PET-OMat, first guess at the structure, which DFT may not use (18 atoms): 8 s on 4 vCPUs (AMD EPYC).", "The learned potential PET-OMat, screening and relaxations of candidate slabs, 3 runs (at most 128 atoms): from 2.0 min (1 face) to 8.6 min (13 faces) on 16 vCPUs, summing to 13 min.", "r²SCAN+U relaxation in a fixed cell, 8 runs (8 k-points, cell with vacuum): from 31 s (72 atoms, 6 steps) to 1.8 min (72 atoms, 8 steps) on 16 vCPUs, summing to 8.5 min.", "r²SCAN+U single point, 13 runs: from 12 s (54 atoms, 6 k-points, cell with vacuum) to 58 s (108 atoms, 15 k-points, cell with vacuum) on 16 vCPUs, summing to 6.5 min.", "r²SCAN+U single point, 2 runs (18 atoms): 22 s (60 k-points) and 28 s (80 k-points) on 4 vCPUs (Intel Xeon).", "r²SCAN+U single point with band energies, 4 runs (cell with vacuum): from 74 s (90 atoms, 10 k-points, bands at 22 k-points) to 3.0 min (108 atoms, 15 k-points, bands at 29 k-points) on 16 vCPUs, summing to 7.7 min.", "r²SCAN+U single point with band energies (18 atoms, 48 k-points, bands at 1 k-point): 11 s on 4 vCPUs (Intel Xeon).", "HSE06 single point, 5 runs: from 16 s (18 atoms, 48 k-points) to 2.5 min (72 atoms, 6 k-points, cell with vacuum) on 16 vCPUs, summing to 8.3 min.", "Together these used 12 vCPU-hours.", "These runs were for 4 cuts of its faces together."]}}